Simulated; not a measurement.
{"formula": "Co2IrGa3", "space_group": "P4/mmm", "property": "orbital make-up of the electronic states", "method": {"name": "r²SCAN, with Löwdin's projections of the states", "program": "our DFT code", "known_error": "In our tests on 61 crystals, our DFT code and VASP agreed within 0.05 eV on a centre and 1 point on a share nine times in ten, but another choice of orbitals often changes a share by 10 to 60% of itself, and typically moves a centre by 0.1 eV, or by 0.3 for an early metal's d and 0.7 for a metal's p."}, "notes": ["Our DFT code projects the states on free atoms' orbitals, made orthogonal by Löwdin's method, and our own script averages over energy, so counts and shares are approximate.", "A shell's centre is the mean energy of the middle 80% of its filled states, over all its element's atoms, and its marks are the means around their 10% and 90% points. Its count includes its share of the bonds, so a formally empty shell has one too.", "Energies are from the Fermi level, and states are counted down to −12 eV, or −17 for Ga 4s and Ga 4p. A shell may have gaps between its marks, so its centre is a mean and needn't be a level. Weight in a distant band can pull a mark far out, and the centre too.", "Densities of states are of both spins, and are converged to about 5%, except beside narrow peaks and in dips. Those at the Fermi level are averaged over about 0.1 eV, so beside a steep edge they take in its tail.", "The rest of the states lies in shells that aren't named, such as most elements' outer s, or in no orbital, as between the atoms. Most metals' empty p shells aren't projected on, so their neighbours' counts and shares take in part of that weight.", "These states are calculated without spin–orbit coupling, which would split Ir 5d.", "The remaining notes are on the crystal's structure and ground state.", "r²SCAN puts the magnetic metals Cr, Fe and Co too low in energy beside many of their compounds, so one that has been made can seem unstable, most of all where that element is among its competing phases.", "r²SCAN can give a metal moments that are too large, or that the real one lacks, and can choose the wrong order."], "structure": {"cell": {"a": 2.944, "c": 8.591}, "sites": [["Co", "2g", 0, 0, 0.3399], ["Ir", "1a", 0, 0, 0], ["Ga", "1d", 0.5, 0.5, 0.5], ["Ga", "2h", 0.5, 0.5, 0.1827]], "relaxed_in": "r²SCAN", "starting_structure": "a calculated one from the Alexandria database"}, "values": {"filled_shells": {"Co 3d": {"electrons_per_atom": 8.0, "centre_eV": -1.88, "lower_mark_eV": -3.9, "upper_mark_eV": -0.8}, "Ir 5d": {"electrons_per_atom": 8.1, "centre_eV": -3.39, "lower_mark_eV": -6.3, "upper_mark_eV": -1.3}, "Ga 4s": {"electrons_per_atom": 1.0, "centre_eV": -8.11, "lower_mark_eV": -11.1, "upper_mark_eV": -4.6}, "Ga 4p": {"electrons_per_atom": 2.3, "centre_eV": -4.9, "lower_mark_eV": -9.4, "upper_mark_eV": -1.6}}, "states_at_the_fermi_level_per_eV_per_atom": 0.25, "mean_states_per_eV_per_atom_in_ranges_from_the_fermi_level": {"−1.5 to 0 eV": 0.94, "−0.3 to 0 eV": 0.29, "0 to 0.3 eV": 0.23, "0 to 1.5 eV": 0.42}, "shares_at_the_fermi_level_percent": {"Co 3d": 55, "Ga 4p": 20, "Ir 5d": 14, "Ga 4s": 3, "the rest": 8}, "states_at_the_fermi_level_per_eV_per_atom_of_its_element": {"Co 3d": 0.41, "Ir 5d": 0.2, "Ga 4s": 0.013, "Ga 4p": 0.1}}, "ground_state": {"method": "r²SCAN", "program": "our DFT code", "energy_above_hull_meV_per_atom": 40, "magnetic_order": "antiferromagnetic"}, "notes_on_the_results": {"notes": ["Within 1.5 eV of the Fermi level the density of states, per eV and atom and averaged over about 0.1 eV, is highest (1.94) at the lower end of that range. Within 1.5 eV of the Fermi level it is lowest (0.22) at +0.25 eV."]}, "run_times": {"this_property": ["Our DFT code, r²SCAN single point with density of states (6 atoms, 576 k-points, 3,872-point k-mesh for the density of states, spin-polarised): 39 s on 16 vCPUs (AMD EPYC)."]}}